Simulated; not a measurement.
{"material": "amorphous Al₇₅Sr₁₅La₁₀ oxynitride with 36% N", "nominal_atomic_percent": {"Al": 33.97, "La": 4.53, "N": 19.69, "O": 35.01, "Sr": 6.79}, "how_its_cells_were_made": "The learned potential PET-MAD-S 1.6 cooled 6 melts of about 99 atoms (starting temperature 3500 to 3800 K) at 76 to 84 K/ps, with its pressure corrected to DFT's, to 45% of their starting temperature, and then to 300 K in a few ps. VASP, in r²SCAN+rVV10 without spin, then relaxed each glass's atoms and volume at 0 K. Springs kept the hot anions from pairing. So fast a quench leaves more disorder than a real glass has, and the composition may really crystallise or unmix.", "cell": "Number 4 of 6. One cell's values scatter about the glass's.", "atoms_in_the_cell": {"Al": 33, "La": 5, "N": 20, "O": 34, "Sr": 7}, "structure": {"method": "A learned potential's quench, last relaxed in r²SCAN+rVV10 by our DFT code.", "cubic_cell_side_angstrom": 10.882, "positions_angstrom": {"Al": [[10.83, 1.89, 9.71], [1.62, 10.75, 6.24], [6.37, 7.82, 8.9], [10.5, 4.24, 8.38], [5.12, 7.59, 5.93], [7.46, 1.11, 4.28], [9.41, 0.91, 6.97], [2.4, 1.42, 8.15], [0.06, 8.88, 5.23], [4.06, 3.78, 1.51], [8.68, 6.13, 9.07], [4.33, 9.66, 8.24], [6.28, 4.77, 10.24], [7.57, 7.2, 0.54], [8.87, 3.4, 4.0], [4.95, 1.97, 9.77], [2.49, 6.5, 1.79], [3.01, 8.27, 4.54], [5.23, 2.58, 4.2], [2.44, 3.88, 9.79], [7.4, 4.94, 6.23], [0.8, 8.38, 2.31], [4.11, 1.02, 1.72], [7.86, 3.32, 8.24], [3.81, 6.73, 9.67], [0.82, 0.52, 1.54], [10.78, 7.03, 10.72], [6.14, 10.31, 0.05], [5.55, 10.27, 3.96], [10.4, 1.05, 4.32], [3.35, 5.1, 4.45], [9.92, 5.6, 6.22], [0.92, 3.32, 5.81]], "La": [[4.94, 8.13, 1.95], [6.31, 0.83, 7.14], [6.23, 5.27, 3.14], [2.18, 9.62, 10.39], [0.89, 3.46, 2.55]], "N": [[5.3, 10.51, 1.97], [4.82, 8.67, 4.48], [5.63, 8.68, 7.38], [10.59, 10.73, 5.83], [7.82, 5.6, 10.55], [0.5, 4.75, 6.87], [2.51, 8.1, 2.82], [0.68, 6.65, 1.44], [5.05, 0.06, 9.48], [3.65, 5.36, 2.68], [6.36, 8.46, 10.64], [7.18, 7.17, 2.35], [1.81, 9.02, 5.67], [10.41, 2.8, 4.79], [5.49, 0.95, 4.93], [6.47, 3.08, 9.44], [9.51, 2.34, 8.4], [7.05, 2.94, 3.63], [8.68, 4.99, 7.62], [3.48, 2.66, 8.86]], "O": [[3.37, 7.19, 0.38], [7.31, 10.14, 4.26], [1.06, 0.65, 9.11], [6.37, 6.31, 5.88], [0.54, 8.29, 9.62], [4.74, 2.21, 0.59], [9.26, 7.81, 0.44], [7.74, 0.12, 0.27], [8.67, 5.07, 4.93], [10.43, 8.59, 3.56], [6.73, 3.44, 6.81], [4.01, 2.46, 2.86], [8.09, 7.67, 8.47], [8.19, 1.46, 5.85], [4.69, 4.08, 4.99], [2.8, 5.46, 9.05], [10.66, 1.6, 0.56], [9.52, 4.0, 2.45], [8.32, 10.58, 7.7], [8.97, 1.01, 3.25], [2.52, 0.56, 1.07], [0.38, 9.75, 1.23], [2.52, 3.9, 0.66], [5.43, 6.16, 9.15], [3.52, 6.59, 5.57], [1.92, 4.13, 4.59], [1.69, 1.76, 6.52], [5.48, 4.68, 0.91], [3.03, 10.73, 7.52], [3.39, 8.26, 8.85], [10.18, 7.37, 6.0], [0.77, 3.43, 9.49], [10.42, 5.84, 9.41], [0.86, 1.04, 3.18]], "Sr": [[4.5, 4.42, 7.39], [9.49, 6.37, 2.81], [8.04, 2.4, 1.02], [8.55, 9.7, 2.22], [9.22, 9.68, 9.7], [1.47, 7.07, 7.56], [7.98, 8.67, 6.17]]}}, "density": {"method": "The volume that VASP's r²SCAN+rVV10 gave after the learned potential's quench.", "known_error": "It was 4% from the measured density (root mean square) in 45 oxide glasses and dense films.", "g_per_cm3": 3.89}, "thermal_conductivity": {"method": "Calculated by the harmonic theory of Allen and Feldman, in r²SCAN+rVV10 without spin, by our plane-wave PAW DFT code. That relaxed the cell's atoms again at its volume, to 0.003 eV/Å, and found its force constants by perturbation theory, at 500 eV and Γ. They were interpolated to 4×4×4 wavevectors, with the long-ranged forces of the Born charges. A mode's diffusivity sums its couplings to the others by the heat flux, and we gave that sum's delta function a Gaussian's standard deviation of 1.3 meV, which is four spacings of the lower half of the modes. The modes have Bose–Einstein statistics, and the structure is frozen at every temperature. Anharmonicity, the long free paths of sound waves, any electrons' heat and a film's interfaces are left out.", "known_error": "It usually reads low, and it failed its check on films. For about 55 bulk oxide glasses at room temperature, it gave a median 0.8 of the measured value, and 0.65 to 1.1 for eight in ten. About a quarter of those were measured as diffusivities, which we multiplied by our own heat capacities. For 19 oxide and nitride films the median was 0.8 too, but that range was 0.5 to 1.6, and it predicted the changes between one laboratory's films no better than assuming none. In–Zn and In–Ga–Zn oxides read 0.45 to 0.75, and no oxide of Hf or Zr could be checked. Other temperatures are nearly unchecked, and the cold values can be much lower still, as Si₃N₄'s was at 100 K.", "at_300_k_w_per_m_k": 0.947, "along_x_y_and_z_at_300_k_w_per_m_k": [0.985, 1.0, 0.855], "by_temperature_w_per_m_k": {"100 K": 0.393, "150 K": 0.601, "200 K": 0.755, "250 K": 0.866, "300 K": 0.947, "400 K": 1.05, "500 K": 1.11, "600 K": 1.14}}, "dielectric_response": {"method": "Perturbation theory in r²SCAN+rVV10 by our DFT code, on a shifted 2×2×2 mesh, with the ions' part from the harmonic modes at Γ. One soft mode can dominate that part in a cell.", "known_error": "These weren't themselves checked against measurements. In 356 oxide cells both constants were a median 2% above those of a method in VASP, whose static constant erred by about 25% against measured oxides. That one was 1.6 to 1.8 times too high for five of nine films with much La or Zr, and only 0.4 to 0.6 of the four highest measured constants, those of Nb₂O₅, SrTa₂O₆, LaLuO₃ and a bismuth borate.", "electronic_dielectric_constant": 3.71, "static_dielectric_constant": 12.5, "mean_born_charges_e": {"Al": 2.54, "La": 3.88, "N": -2.43, "O": -2.12, "Sr": 2.51}}, "run_times": ["r²SCAN+rVV10 relaxation, perturbation theory with a field and Allen–Feldman sums in our DFT code (99 atoms): 392 s on 16 vCPUs (AMD EPYC)."]}